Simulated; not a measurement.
{"title": "Diffusion of W through Ta, by vacancies", "series": ["Guests in Ta, on the host's site", "W in elemental metals, on the host's site"], "method": "Plane-wave PAW DFT in our DFT code, in a neutral periodic cell of the ideal crystal, of fixed size, at 0 K, with no zero-point energy or spin–orbit coupling. The learned potential PET-OMat-S 1.0 proposed starting structures, and gives none of the values. r²SCAN relaxed them with quicker settings: a 2×2×2 k-mesh, a smearing of 0.2 eV, coarser grids, larger cores for a host's late metals, and plane waves that fade out around 390 eV. r²SCAN's energies are single points at those structures, on a 5×5×5 mesh (interpolated from a coarser one) with that cutoff at 390 eV and a search for lower electronic and magnetic states, and are extrapolated from a smearing of 0.1 eV to none. PBEsol, RPBE and optB86b-vdW gave single points on the coarse mesh, with spin only where r²SCAN has moments and with those structures stretched to each one's own lattice, and take r²SCAN's correction for the mesh. Tantalum has 13 valence electrons.", "search": "The potential found 3 forms and tried 21 paths between them. r²SCAN then made 4 relaxations, screened the saddles that could matter by single points, and made 2 climbing-image elastic bands, from bent starts. No saddle's vibrations were calculated. The search allows one vacancy, within 5.2 Å of the guest, and at most one host atom on a wrong site, so it leaves out clusters of vacancies. This is diffusion through the perfect lattice, while in a real film grain boundaries are often much faster.", "definitions": "The migration barrier is the highest saddle of the lowest path found on which the guest can travel without end, over the defect's lowest form. The pair has to travel as a whole, so the vacancy must also get round the guest, or leave it and come back. A binding energy is positive where the two attract. The activation energies are the highest saddle over the lone guest on its site, with and without the cost of making the vacancy, and hold at low temperature while few guests are paired. But where a vacancy costs less than the binding energy, most guests on these sites are paired in equilibrium, so the one with equilibrium vacancies counts from the pair, and equals the migration barrier. Clusters aren't allowed for. A guest that prefers another sort of site has to pay that difference too. A removed host atom joins the host. A relaxation volume is by how much the defect would swell a free crystal, and directions are on the conventional cell's three axes.", "known_errors": "Against measurements, the main method's activation energies were 7% off on average (0.23 eV, and at worst 32% too low, for Pt in Pt) for self-diffusion in 9 metals, and 6% off on average (0.22 eV, and at worst 17% too high, for Al in Zr) for 14 solutes in Ni, W, Ti and Zr. Differences between guests in one host were off by 0.28 eV, which is 74% of their mean size, and 10 of the 11 over 0.3 eV had the right sign. That misses our mark for the differences. The barrier wasn't checked apart from the other terms. In tests, a final mesh 1.6 times as dense moved 9 barriers by 0.01 eV on average (0.4% of their size, and 0.03 eV at most), and 21 vacancies' formation energies by 0.03 eV on average (1.4% of their size, and 0.13 eV at most). Cells of twice the size moved 14 barriers by 0.09 eV on average (3.0% of their size, and 0.39 eV at most), and 12 vacancies' formation energies by 0.07 eV on average (2.3% of their size, and 0.29 eV at most). VASP in our DFT code's place moved 7 barriers by 0.01 eV on average (0.3% of their size, and 0.02 eV at most), and 4 vacancies' formation energies by 0.01 eV on average (0.3% of their size, and 0.02 eV at most). The search can miss a lower path or form. Of 53 routes that a test searched again, twice as hard and with other potentials, 4 ended with a saddle or a resting form over 0.1 eV lower, and 2 with one that much higher, by up to 23% of the barrier. Binding energies are less sure in proportion. The denser mesh moved 7 of them by 0.03 eV on average (9% of their size, and 0.06 eV at most), and the larger cells moved 10 by 0.04 eV (10%, and 0.14 eV at most).", "host": {"name": "Ta", "structure": "body-centred cubic", "space_group": "Im-3m (229)", "r²SCAN lattice constants, Å": [3.305, 3.305, 3.305], "r²SCAN bulk modulus, GPa": 201, "supercell": "108 sites, at least 14.02 Å from their images"}, "values": {"migration barrier, eV": {"r²SCAN": 1.52, "PBEsol": 1.52, "RPBE": 1.39, "optB86b-vdW": 1.48}, "vacancy's formation energy, eV": {"r²SCAN": 3.17, "PBEsol": 3.27, "RPBE": 2.95, "optB86b-vdW": 3.19}, "activation energy with equilibrium vacancies, eV": {"r²SCAN": 4.59, "PBEsol": 4.69, "RPBE": 4.24, "optB86b-vdW": 4.57}, "binding energy of the lowest pair, eV": {"r²SCAN": 0.1, "PBEsol": 0.1, "RPBE": 0.1, "optB86b-vdW": 0.1}, "activation energy at a fixed concentration of vacancies, eV": {"r²SCAN": 1.42, "PBEsol": 1.42, "RPBE": 1.29, "optB86b-vdW": 1.38}, "r²SCAN binding energy of a pair 4.67 Å apart, partly with the quicker settings, eV": -0.06, "the path's highest hop that moves the guest": {"in which": "the guest moves 2.87 Å", "its top over the lowest pair, eV": {"r²SCAN": 1.52, "PBEsol": 1.52, "RPBE": 1.39, "optB86b-vdW": 1.48}}, "directions": "That barrier is for travel in all three dimensions.", "agreement": "r²SCAN, PBEsol, RPBE and optB86b-vdW put the migration barrier from 1.39 to 1.52 eV, a spread of 9% of r²SCAN's value."}, "rates": {"about": "Each is log₁₀ of a rate in s⁻¹, as ν exp(−E/kT) with that functional's energy. ν is 1.9 THz, the frequency in a sine-shaped well of the limiting hop's r²SCAN height, length and mass. That leaves out the entropy and the number of equivalent hops, which can add two or more decades, and an error of 0.1 eV is 0.75 decades at 400 °C.", "one pair's passages over the highest saddle": {"100 °C": {"r²SCAN": -8.3, "PBEsol": -8.2, "RPBE": -6.5, "optB86b-vdW": -7.7}, "400 °C": {"r²SCAN": 0.9, "PBEsol": 0.9, "RPBE": 1.9, "optB86b-vdW": 1.2}, "800 °C": {"r²SCAN": 5.1, "PBEsol": 5.1, "RPBE": 5.7, "optB86b-vdW": 5.3}}, "one guest atom's, with equilibrium vacancies": {"100 °C": {"r²SCAN": -49.7, "PBEsol": -51.1, "RPBE": -45.0, "optB86b-vdW": -49.4}, "400 °C": {"r²SCAN": -22.1, "PBEsol": -22.8, "RPBE": -19.5, "optB86b-vdW": -21.9}, "800 °C": {"r²SCAN": -9.3, "PBEsol": -9.8, "RPBE": -7.6, "optB86b-vdW": -9.2}}}, "the lowest form, in r²SCAN": {"form": "The guest is on a site of Ta, 0.04 Å from its centre. Empty site: Ta (3.3 Å from the guest).", "guest's nearest atoms' distances, Å": {"Ta": [2.79, 2.79, 2.8, 2.8, 2.8, 2.8, 2.8, 2.8, 3.27, 3.31, 3.31, 3.31, 3.31]}, "guest's Bader charge, e": -1.03, "guest's Bader volume, Å³": 21.1, "guest's moment, μB": 0.0, "relaxation volume, Å³": -10.0, "atoms around the guest (x y z from it, Å)": "Ta -1.57 1.64 1.64; Ta -1.57 -1.64 -1.64; Ta -1.57 1.64 -1.64; Ta -1.57 -1.64 1.64; Ta 1.74 1.55 1.55; Ta 1.74 -1.55 -1.55; Ta 1.74 1.55 -1.55; Ta 1.74 -1.55 1.55; Ta -3.27 0.00 0.00; Ta 0.06 -3.31 0.00; Ta 0.06 0.00 -3.31; Ta 0.06 0.00 3.31; Ta 0.06 3.31 0.00"}, "the highest saddle, in r²SCAN": {"on a hop in which": "the guest moves 2.87 Å", "guest's nearest atoms' distances, Å": {"Ta": [2.75, 2.75, 2.76, 2.76, 2.76, 2.76, 3.42, 3.42, 3.42, 3.42, 3.43, 3.44]}, "guest's Bader charge, e": -0.77, "guest's Bader volume, Å³": 23.0, "guest's moment, μB": 0.0, "relaxation volume, Å³": -9.2, "atoms around the guest (x y z from it, Å)": "Ta 2.51 -0.79 0.79; Ta -2.51 0.79 -0.79; Ta -0.78 -0.79 -2.52; Ta 0.78 0.78 2.52; Ta 0.78 -2.53 -0.78; Ta -0.78 2.52 0.78; Ta 2.36 -0.71 -2.37; Ta -2.36 -2.37 -0.71; Ta 2.36 2.37 0.71; Ta -2.36 0.71 2.37; Ta 0.72 -2.38 2.38; Ta -0.72 2.38 -2.38"}, "path": {"about": "Energies here are r²SCAN's with the quicker settings, over form A, which is the lowest with the final ones. These hops can be repeated without end, and each round advances the guest by 1.65 Å along [0 1 0] on average.", "forms": {"A": {"energy, eV": 0.0, "form": "The guest is on a site of Ta, 0.04 Å from its centre. Empty site: Ta (3.3 Å from the guest)."}, "B": {"energy, eV": 0.38, "form": "The guest is on a site of Ta, 0.0 Å from its centre. Empty site: Ta (2.9 Å from the guest)."}}, "hops": [{"from": "A", "to": "B", "in which": "an atom of Ta moves 2.55 Å", "top, eV": 0.97}, {"from": "B", "to": "B", "in which": "the guest moves 2.87 Å", "top, eV": 1.49}, {"from": "B", "to": "A", "in which": "an atom of Ta moves 2.55 Å", "top, eV": 0.97}]}, "run_times": ["r²SCAN relaxation of the perfect supercell, in our DFT code (108 atoms): 93 s on 16 vCPUs (AMD EPYC).", "r²SCAN single points at the full cutoff, on the fine mesh with a search for lower electronic states, and on the coarse mesh, in our DFT code, 5 runs (107 to 108 atoms): 767 to 1,025 s each on 16 vCPUs (AMD EPYC).", "single points in PBEsol, RPBE, optB86b-vdW, in our DFT code, 4 runs (107 to 108 atoms): 147 to 618 s each on 8 vCPUs (AMD EPYC).", "relaxations of a reference crystal or molecule in each functional, in our DFT code, 4 runs (1 atoms): 4 to 8 s each on 8 vCPUs (AMD EPYC).", "a search for forms and paths with the learned potential PET-OMat-S 1.0, which only proposes structures (107 atoms): 219 s on 8 vCPUs (AMD EPYC).", "a stretch of the search for the lowest path, which is many r²SCAN relaxations and elastic bands, in our DFT code (107 atoms): 2,671 s on 16 vCPUs (AMD EPYC).", "a search for single sites' forms with the learned potential PET-OMat-S 1.0, which only proposes structures, 2 runs (107 to 108 atoms): 45 to 107 s each on 4 vCPUs (AMD EPYC).", "r²SCAN relaxations of one site, in our DFT code, 2 runs (107 to 108 atoms): 90 to 336 s each on 8 vCPUs (AMD EPYC)."]}